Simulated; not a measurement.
{"material": "amorphous In₇₈Al₁₃Mg₉ oxide", "nominal_atomic_percent": {"Al": 5.3, "In": 31.77, "Mg": 3.67, "O": 59.27}, "how_its_cells_were_made": "The learned potential PET-MAD-S 1.6 cooled 6 melts of about 100 atoms (starting temperature 3100 to 3600 K) at 68 to 210 K/ps, with its pressure corrected to DFT's, to 45% of their starting temperature, and then to 300 K in a few ps. VASP, in r²SCAN+rVV10 without spin, then relaxed each glass's atoms and volume at 0 K. Springs kept the hot anions from pairing. So fast a quench leaves more disorder than a real glass has, and the composition may really crystallise or unmix.", "cell": "Number 2 of 6. One cell's values scatter about the glass's.", "atoms_in_the_cell": {"Al": 6, "In": 32, "Mg": 3, "O": 60}, "structure": {"method": "A learned potential's quench, last relaxed in r²SCAN+rVV10 by our DFT code.", "cubic_cell_side_angstrom": 10.901, "positions_angstrom": {"Al": [[2.31, 9.66, 10.49], [4.66, 7.21, 1.61], [1.52, 7.12, 0.51], [9.76, 1.12, 2.96], [1.12, 6.73, 4.36], [5.28, 4.64, 7.11]], "In": [[7.1, 10.21, 1.47], [3.62, 6.27, 9.33], [0.6, 4.5, 10.19], [7.18, 1.22, 8.89], [6.64, 7.61, 7.16], [0.83, 7.76, 8.02], [4.54, 0.78, 0.33], [7.25, 7.4, 3.41], [3.85, 10.54, 7.43], [1.47, 1.52, 0.6], [8.83, 7.41, 10.46], [2.17, 9.22, 2.65], [3.63, 4.11, 1.04], [10.59, 1.98, 5.59], [3.57, 2.76, 8.53], [5.73, 8.99, 9.82], [4.52, 5.07, 4.33], [10.33, 10.05, 0.13], [6.84, 4.88, 0.4], [5.88, 2.01, 6.12], [9.25, 10.01, 8.08], [8.63, 4.57, 8.28], [9.61, 5.52, 2.17], [6.61, 2.41, 2.72], [0.68, 10.01, 5.59], [8.07, 4.53, 5.33], [3.59, 7.75, 5.96], [0.98, 4.81, 6.96], [7.9, 10.32, 5.15], [9.06, 2.21, 0.22], [1.29, 3.7, 3.39], [5.04, 10.49, 4.01]], "Mg": [[2.75, 1.95, 5.64], [9.39, 7.2, 5.8], [0.8, 1.46, 8.55]], "O": [[2.91, 7.42, 1.66], [9.02, 0.43, 9.81], [2.52, 1.25, 7.54], [10.19, 2.71, 3.6], [6.44, 3.94, 4.14], [3.87, 10.14, 9.63], [7.85, 3.04, 9.6], [5.26, 6.12, 6.15], [0.57, 5.64, 3.1], [6.82, 1.14, 4.51], [10.58, 5.54, 8.58], [4.88, 5.84, 0.48], [1.4, 0.82, 4.69], [3.62, 9.07, 4.07], [2.18, 7.96, 9.86], [7.76, 8.28, 5.45], [4.24, 3.51, 6.16], [10.73, 6.31, 0.45], [8.22, 1.17, 1.98], [5.67, 3.24, 1.04], [5.14, 9.11, 6.5], [2.2, 9.14, 6.89], [9.68, 0.1, 4.39], [10.29, 8.59, 9.4], [6.36, 0.09, 10.51], [2.81, 10.69, 1.13], [0.81, 8.45, 4.05], [7.86, 6.56, 1.5], [4.29, 0.75, 5.53], [1.61, 3.53, 8.49], [6.82, 3.73, 6.98], [10.25, 8.77, 6.7], [1.39, 3.4, 5.46], [8.55, 3.88, 1.39], [0.26, 6.41, 5.85], [5.25, 1.4, 8.12], [1.0, 8.87, 0.91], [8.13, 6.08, 6.86], [2.8, 6.31, 4.69], [2.31, 5.5, 10.79], [10.86, 2.52, 10.19], [10.74, 0.67, 1.59], [6.85, 9.48, 3.4], [3.45, 3.78, 3.12], [5.15, 7.43, 8.68], [7.59, 8.7, 8.81], [8.71, 9.06, 0.91], [7.77, 5.82, 9.73], [9.59, 3.63, 6.5], [10.65, 0.58, 7.15], [3.34, 2.34, 10.63], [4.67, 4.52, 8.74], [5.53, 8.63, 0.97], [2.41, 6.38, 7.57], [1.45, 3.44, 1.35], [1.15, 0.01, 9.93], [5.34, 6.65, 3.14], [7.7, 0.26, 7.09], [8.78, 6.09, 4.09], [5.41, 0.66, 2.22]]}}, "density": {"method": "The volume that VASP's r²SCAN+rVV10 gave after the learned potential's quench.", "known_error": "It was 4% from the measured density (root mean square) in 45 oxide glasses and dense films.", "g_per_cm3": 6.24}, "thermal_conductivity": {"method": "Calculated by the harmonic theory of Allen and Feldman, in r²SCAN+rVV10 without spin, by our plane-wave PAW DFT code. That relaxed the cell's atoms again at its volume, to 0.003 eV/Å, and found its force constants by perturbation theory, at 500 eV and Γ. They were interpolated to 4×4×4 wavevectors, with the long-ranged forces of the Born charges. A mode's diffusivity sums its couplings to the others by the heat flux, and we gave that sum's delta function a Gaussian's standard deviation of 1.1 meV, which is four spacings of the lower half of the modes. The modes have Bose–Einstein statistics, and the structure is frozen at every temperature. Anharmonicity, the long free paths of sound waves, any electrons' heat and a film's interfaces are left out.", "known_error": "It usually reads low, and it failed its check on films. For about 55 bulk oxide glasses at room temperature, it gave a median 0.8 of the measured value, and 0.65 to 1.1 for eight in ten. About a quarter of those were measured as diffusivities, which we multiplied by our own heat capacities. For 19 oxide and nitride films the median was 0.8 too, but that range was 0.5 to 1.6, and it predicted the changes between one laboratory's films no better than assuming none. In–Zn and In–Ga–Zn oxides read 0.45 to 0.75, and no oxide of Hf or Zr could be checked. Other temperatures are nearly unchecked, and the cold values can be much lower still, as Si₃N₄'s was at 100 K.", "at_300_k_w_per_m_k": 0.759, "along_x_y_and_z_at_300_k_w_per_m_k": [0.773, 0.778, 0.727], "by_temperature_w_per_m_k": {"100 K": 0.407, "150 K": 0.544, "200 K": 0.643, "250 K": 0.712, "300 K": 0.759, "400 K": 0.817, "500 K": 0.848, "600 K": 0.866}}, "dielectric_response": {"method": "Perturbation theory in r²SCAN+rVV10 by our DFT code, on a shifted 2×2×2 mesh, with the ions' part from the harmonic modes at Γ. One soft mode can dominate that part in a cell.", "known_error": "These weren't themselves checked against measurements. In 356 oxide cells both constants were a median 2% above those of a method in VASP, whose static constant erred by about 25% against measured oxides. That one was 1.6 to 1.8 times too high for five of nine films with much La or Zr, and only 0.4 to 0.6 of the four highest measured constants, those of Nb₂O₅, SrTa₂O₆, LaLuO₃ and a bismuth borate.", "electronic_dielectric_constant": 4.13, "static_dielectric_constant": 15.6, "mean_born_charges_e": {"Al": 2.74, "In": 3.23, "Mg": 2.05, "O": -2.1}}, "notes_on_the_results": {"remarks": ["1 of the 6 melts showed Bragg peaks at first, and ended amorphous only when cooled again, faster."]}, "run_times": ["r²SCAN+rVV10 relaxation, perturbation theory with a field and Allen–Feldman sums in our DFT code (101 atoms): 596 s on 16 vCPUs (AMD EPYC)."]}